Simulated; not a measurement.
{"formula": "La2Zn3Ga", "space_group": "Fmmm", "property": "relaxed structure and formation energy", "method": {"name": "r²SCAN", "program": "dft", "known_error": "On alloys and other crystals with few anions or none in our tests, it missed measured formation enthalpies by 0.05 eV per atom and volumes by 1.5% on average. Its competing phases and elements may have used any of our builds. Put on one zero, their energies agreed within 0.13 meV per atom in nine of ten, but about one magnetic run in fifty ended in another state."}, "notes": ["A learned potential took the relaxation's first steps, and DFT finished it. No distortion of lower symmetry was looked for, except any that an order of spins or orbitals brings, so the crystal may be unstable against one.", "The hull is built from a list of measured and predicted phases of these elements, in the same method. Most of those were relaxed by a learned potential and then loosely by DFT, which in a few left the potential's cell as it was.", "The states at the Fermi level are averaged over about 0.1 eV.", "A label such as La1 counts that element's sites, in the structure's order.", "The formation energy is relative to double hcp La, hcp Zn and α-Ga.", "Our list of phases has no other structure of this formula, so none was compared."], "caution": "Some of these results are doubtful; see the notes after them.", "structure": {"cell": {"a": 7.874, "b": 9.067, "c": 15.649}, "sites": [["La", "8f", 0.25, 0.25, 0.25], ["La", "8g", 0.2372, 0, 0], ["Zn", "8i", 0, 0, 0.1682], ["Zn", "16m", 0, 0.245, 0.4171], ["Ga", "8i", 0, 0, 0.3357]], "relaxed_in": "r²SCAN", "before_relaxation": {"source": "a calculated one from the Alexandria database", "space_group": "Fmmm", "cell": {"a": 7.65, "b": 9.183, "c": 15.939}, "sites": [["La", "8f", 0.25, 0.25, 0.25], ["La", "8g", 0.2385, 0, 0], ["Zn", "8i", 0, 0, 0.1678], ["Zn", "16m", 0, 0.2458, 0.417], ["Ga", "8i", 0, 0, 0.3356]]}}, "values": {"formation_energy_eV_per_atom": -0.487, "energy_above_hull_meV_per_atom": 26, "cohesive_energy_eV_per_atom": 3.01, "band_gap_eV": 0.0, "states_at_fermi_level_per_eV_per_atom": 0.67, "unenhanced_sommerfeld_coefficient_mJ_per_K2_per_mol_of_atoms": 1.59, "density_g_per_cm3": 6.46, "volume_Å3_per_atom": 23.28, "magnetic_order": "none", "list_of_orders": [{"order": "parallel spins", "energy_meV_per_magnetic_atom": -1.6}, {"order": "no moments", "energy_meV_per_magnetic_atom": 0}], "dimensions_of_bonding": 3, "is_polar": false, "nearest_neighbours_Å": {"Zn–Ga": 2.56, "La–Zn": 3.23}, "neighbours": {"La1": "8 Zn (4 at 3.26 and 4 at 3.27 Å), 4 Ga at 3.29 Å and 2 La at 3.94 Å", "La2": "10 Zn (2 at 3.23, 4 at 3.24 and 4 at 3.30 Å), 2 Ga at 3.30 Å and 1 La at 3.74 Å", "Zn1": "1 Ga at 2.62 Å, 2 Zn at 2.67 Å and 6 La (2 at 3.23 and 4 at 3.26 Å)", "Zn2": "1 Ga at 2.56 Å, 2 Zn at 2.60 and 2.67 Å and 6 La (2 at 3.24, 2 at 3.27 and 2 at 3.30 Å)", "Ga": "3 Zn (2 at 2.56 and 1 at 2.62 Å) and 6 La (4 at 3.29 and 2 at 3.30 Å)"}, "lowest_mixture_of_other_formulas": [{"formula": "LaZn2", "space_group": "Imma", "share_of_atoms": 0.5, "formation_energy_eV_per_atom": -0.4, "structure_is_from": "the Materials Project"}, {"formula": "LaZnGa", "space_group": "P6_3mc", "share_of_atoms": 0.5, "formation_energy_eV_per_atom": -0.627, "structure_is_by_analogy": true}], "energy_above_that_mixture_meV_per_atom": 26}, "notes_on_the_results": {"notes": ["The relaxed crystal is itself among the listed phases, one from Alexandria.", "This is the lowest state found from eight collinear starts. The list's distances and energies, per La, are from rougher runs with fewer k-points, on the structure relaxed from parallel spins. With the two compared states relaxed and with the full k-points, the lowest of them loses its moments."]}, "run_times": {"relaxation_and_ground_state": ["The learned potential PET-MAD, first guess at the structure, which DFT may not use (12 atoms): 15 s on 4 vCPUs (AMD EPYC).", "r²SCAN single point, 7 runs (12 atoms): from 8 s (128 k-points, light settings) to 60 s (128 k-points, spin-polarised, light settings) on 4 vCPUs (AMD EPYC), summing to 3.1 min.", "r²SCAN single point, 7 runs: from 10 s (24 atoms, 64 k-points, spin-polarised, light settings) to 42 s (12 atoms, 400 k-points, spin-polarised) on 16 vCPUs (AMD EPYC), summing to 2.6 min.", "r²SCAN relaxation, 2 runs (12 atoms, spin-polarised, 5 steps): 47 s (147 k-points) and 1.7 min (400 k-points) on 16 vCPUs (AMD EPYC).", "r²SCAN single point with band energies (12 atoms, 189 k-points, bands at 137 k-points): 17 s on 16 vCPUs (AMD EPYC).", "Together these used 99 vCPU-minutes."]}}